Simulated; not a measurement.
{"material": "amorphous SiO₂/largely crystalline HfO₂ with an oxide layer of 75% B and 25% Ce", "family": "dipole layers between amorphous silica and largely crystalline hafnia", "design": {"dopant": "B", "codopant": "Ce", "share": 25}, "added_cations_1e14_per_cm2": {"B": 5.44, "Ce": 1.81}, "method": "Learned potentials made this structure. NEP89 quenched the two films, and PET-MAD relaxed them, and then, with every mass set to 25 u, melted the middle of the stack at 5000 K, held it at 3200 K for 4.5 ps, cooled it to 1400 K in 9 ps and then to 100 K, and relaxed it. r²SCAN at 500 eV (PAW, Γ point, dipole correction) then relaxed it for up to 12 steps, towards 0.12 eV/Å. Atoms tagged 0 stayed where the potentials put them, and those tagged 2 moved as one body. The undoped stacks' and crystalline oxides' values were calculated beforehand in the DFT code, with the same PAW files. A threshold shift is the vacuum step of a blank, which is the same stack with a layer of HfO₂, less this stack's.", "check_against_measurements": "This method missed its check: for six elements, differences between mean shifts were 0.32 V off, where 0.25 was allowed and predicting no change gives 0.44. That supports a large change's direction, and not its size. The other quantities are unchecked. No measured shift was compared for B. No measured shift was compared for Ce.", "limits": "There is no silicon channel, gate metal or fixed charge, and the layer was put at the interface by hand. The potentials have no explicit long-range electrostatics. PET-MAD's energies favour large dipoles more than r²SCAN's do, so it probably exaggerates differences between layers. The slab's free faces can set its gap. The melt's height is fixed by an assumed volume for each oxide, which the added thickness mostly repeats.", "note": "This is one small glass. Its step scatters from glass to glass by 0.6 to 1.2 V, depending on the layer, so only the mean of many is a prediction. A state's shares are as the DFT code divides it among the atoms, and another division would give other shares.", "zero_of_the_shifts": "The blank only adds HfO₂ to HfO₂, which should shift nothing, yet its vacuum step lies 0.26 ± 0.05 V from that of the stack with no layer, for an unknown cause. So the zero of these shifts is unsure by about that much, and those from the blank were mostly more negative than the measured ones.", "threshold_shift_of_all_cells_V": {"mean": -0.508, "standard_error": 0.073, "cells": 122, "mean_from_the_stack_with_no_layer": -0.241}, "r2SCAN": {"vacuum_step_hafnia_less_silica_eV": -0.062, "slab_gap_eV": 1.06, "highest_filled_state_shares": {"Si": 0.0, "O": 0.95, "Hf": 0.05, "B": 0.0, "Ce": 0.0}, "lowest_empty_state_shares": {"Si": 0.0, "O": 0.03, "Hf": 0.0, "B": 0.0, "Ce": 0.97}, "threshold_shift_V": -0.559, "largest_force_left_eV_per_angstrom": 0.112, "dopants": {"B": {"effective_coordination_number": 2.98, "oxygen_bond_angstrom": 1.371, "share_of_its_oxygens_on_Si": 0.56, "share_of_its_oxygens_on_Hf": 0.39}, "Ce": {"effective_coordination_number": 4.48, "oxygen_bond_angstrom": 2.179, "share_of_its_oxygens_on_Si": 0.22, "share_of_its_oxygens_on_Hf": 0.67}}, "Si_O_Si_bridges": 40, "oxygens_on_one_Si": 16, "O_O_bonds": 0}, "structure_from_the_learned_potentials": {"cell_angstrom": [10.5, 10.5, 29.0], "elements": "Si O O Si Si O O O O Si O O O Si O Si O Si O O O O Si O Si Si Si Si O O Si O O O Si Si Si Si O O O O Si O O O Si O O O O O O O O Si O O O O O O O O O Si O Si O Si O Si O O O Hf O O Hf O Hf Hf Hf O O Hf Hf O Hf O O O Hf O Hf O O O O O Hf Hf O O Hf O Hf O O O O O O Hf Hf O O Hf O O O O O Hf O Hf O O O Hf O Hf O O O Hf Hf O O Hf O O O O O B O O Ce B B O O O O O O B Ce O B O B O O", "tags": "011110101110101011011100011100110011010010000101001111111101111000100001212211212121211222211211112122212211112111122122121122222212211212112121111111111111111111111", "positions_angstrom": [[6.169, 8.598, 8.5], [0.72, 2.322, 11.771], [9.901, 3.187, 9.672], [8.79, 10.135, 10.995], [8.913, 4.863, 13.378], [3.147, 6.063, 6.741], [3.266, 5.565, 10.892], [7.966, 6.501, 5.998], [5.511, 8.036, 9.914], [7.562, 7.586, 13.526], [6.802, 7.557, 18.798], [3.481, 0.656, 8.161], [7.921, 4.135, 14.376], [1.668, 5.991, 7.431], [6.986, 7.587, 14.992], [1.436, 3.488, 6.132], [1.224, 9.944, 12.477], [1.418, 1.106, 12.661], [7.749, 8.847, 8.692], [2.116, 5.507, 14.434], [4.913, 1.16, 10.227], [1.676, 7.591, 11.264], [9.06, 3.06, 6.478], [9.16, 4.525, 7.122], [2.323, 1.757, 8.349], [10.44, 3.619, 11.133], [4.465, 4.938, 11.74], [1.846, 6.184, 10.483], [2.502, 4.258, 5.119], [5.231, 5.897, 5.341], [8.706, 7.792, 9.451], [6.71, 0.311, 13.816], [0.892, 1.212, 8.87], [1.892, 6.64, 8.911], [6.338, 7.06, 10.962], [3.857, 10.285, 16.591], [6.396, 6.218, 6.485], [1.64, 8.37, 12.681], [6.425, 4.864, 7.422], [9.197, 1.808, 7.511], [4.131, 10.484, 13.936], [5.918, 7.503, 7.341], [6.14, 3.351, 6.845], [2.119, 2.193, 6.796], [5.834, 2.175, 7.915], [2.887, 2.728, 9.547], [3.899, 4.96, 5.768], [3.125, 8.462, 13.368], [10.445, 3.09, 5.537], [4.702, 3.563, 6.096], [9.321, 0.265, 12.413], [2.94, 1.249, 11.917], [0.782, 5.017, 10.896], [9.173, 3.97, 12.056], [5.785, 5.57, 11.095], [3.713, 2.162, 10.83], [4.491, 3.337, 11.572], [8.987, 0.754, 9.875], [7.493, 2.953, 5.963], [4.432, 5.26, 13.301], [7.822, 6.858, 10.416], [9.569, 8.774, 10.43], [1.161, 1.415, 14.222], [9.209, 6.753, 8.329], [0.376, 6.528, 6.511], [5.028, 0.92, 8.579], [7.19, 9.976, 11.113], [9.854, 1.72, 8.994], [5.696, 10.062, 8.079], [9.309, 6.097, 6.881], [1.32, 4.409, 7.492], [3.635, 5.024, 14.682], [7.361, 10.157, 22.063], [3.951, 1.375, 16.245], [2.107, 2.422, 23.829], [5.611, 3.793, 22.354], [4.307, 7.285, 17.674], [0.382, 10.493, 17.282], [3.863, 6.377, 23.456], [3.729, 4.913, 17.724], [2.111, 3.792, 22.356], [6.291, 7.724, 16.845], [9.11, 9.043, 22.356], [5.322, 9.248, 20.223], [5.614, 5.231, 23.88], [7.284, 9.394, 19.384], [0.281, 6.456, 19.81], [7.359, 7.631, 21.872], [0.363, 6.378, 23.456], [0.358, 7.63, 21.872], [9.111, 7.673, 23.829], [2.41, 6.255, 19.86], [0.401, 2.712, 19.616], [5.612, 10.482, 23.879], [10.497, 1.291, 15.931], [6.699, 0.754, 18.904], [8.82, 6.14, 19.887], [9.192, 3.536, 20.348], [2.108, 7.672, 23.831], [9.462, 1.208, 19.389], [2.11, 9.042, 22.357], [7.362, 6.378, 23.455], [3.856, 7.63, 21.873], [6.784, 5.709, 17.144], [0.361, 1.129, 23.454], [0.361, 10.156, 22.066], [0.329, 9.929, 19.198], [1.614, 1.016, 19.735], [8.593, 2.023, 16.301], [5.301, 9.56, 16.328], [0.357, 2.38, 21.87], [0.386, 7.98, 18.688], [4.024, 2.307, 19.086], [7.63, 2.295, 19.743], [7.041, 5.549, 19.306], [9.111, 10.481, 23.88], [3.854, 2.38, 21.87], [3.574, 0.613, 19.836], [0.362, 4.907, 22.066], [2.112, 10.48, 23.88], [2.296, 9.117, 20.256], [5.608, 2.423, 23.825], [0.455, 2.819, 17.374], [3.883, 4.29, 19.611], [2.114, 5.23, 23.881], [3.861, 1.129, 23.454], [9.108, 2.423, 23.825], [3.861, 4.906, 22.066], [5.608, 7.673, 23.828], [9.111, 3.794, 22.354], [5.89, 3.744, 20.243], [7.362, 1.13, 23.452], [3.86, 10.156, 22.066], [7.633, 9.296, 17.302], [7.555, 3.688, 18.367], [5.61, 9.044, 22.355], [3.792, 7.639, 19.718], [7.356, 2.382, 21.869], [5.087, 6.046, 19.918], [7.656, 3.993, 16.34], [9.112, 5.232, 23.88], [9.101, 9.242, 20.212], [7.362, 4.909, 22.064], [10.382, 5.195, 13.984], [2.079, 3.675, 20.32], [9.045, 10.038, 13.559], [8.214, 6.251, 12.966], [3.782, 3.492, 15.189], [7.102, 0.501, 15.976], [4.06, 6.046, 17.093], [0.926, 6.05, 14.025], [9.25, 0.009, 14.815], [3.505, 10.066, 18.14], [6.285, 7.817, 12.438], [5.923, 2.682, 16.009], [0.776, 7.382, 13.656], [0.381, 4.739, 18.603], [10.459, 4.143, 17.438], [5.492, 10.194, 12.336], [4.295, 6.075, 15.731], [3.337, 9.469, 14.315], [8.644, 8.749, 13.306], [4.563, 2.544, 15.837], [2.83, 9.468, 15.587], [9.556, 4.631, 16.59]]}, "structure_after_r2SCAN": {"cell_angstrom": [10.5, 10.5, 29.0], "elements": "Si O O Si Si O O O O Si O O O Si O Si O Si O O O O Si O Si Si Si Si O O Si O O O Si Si Si Si O O O O Si O O O Si O O O O O O O O Si O O O O O O O O O Si O Si O Si O Si O O O Hf O O Hf O Hf Hf Hf O O Hf Hf O Hf O O O Hf O Hf O O O O O Hf Hf O O Hf O Hf O O O O O O Hf Hf O O Hf O O O O O Hf O Hf O O O Hf O Hf O O O Hf Hf O O Hf O O O O O B O O Ce B B O O O O O O B Ce O B O B O O", "tags": "011110101110101011011100011100110011010010000101001111111101111000100001212211212121211222211211112122212211112111122122121122222212211212112121111111111111111111111", "positions_angstrom": [[6.169, 8.598, 8.5], [0.704, 2.332, 11.76], [9.888, 3.188, 9.659], [8.813, 10.135, 11.014], [8.95, 4.898, 13.351], [3.147, 6.063, 6.741], [3.27, 5.543, 10.871], [7.966, 6.501, 5.998], [5.518, 8.029, 9.908], [7.591, 7.606, 13.532], [6.875, 7.612, 18.813], [3.481, 0.656, 8.161], [7.95, 4.214, 14.37], [1.668, 5.991, 7.431], [6.992, 7.539, 14.983], [1.436, 3.488, 6.132], [1.235, 9.945, 12.476], [1.42, 1.118, 12.647], [7.749, 8.847, 8.692], [2.129, 5.53, 14.541], [4.92, 1.166, 10.218], [1.702, 7.577, 11.29], [9.06, 3.06, 6.478], [9.16, 4.525, 7.122], [2.323, 1.757, 8.349], [10.428, 3.629, 11.12], [4.465, 4.94, 11.74], [1.852, 6.181, 10.486], [2.502, 4.258, 5.119], [5.231, 5.897, 5.341], [8.709, 7.796, 9.452], [6.746, 0.386, 13.896], [0.892, 1.212, 8.87], [1.892, 6.64, 8.911], [6.344, 7.079, 10.974], [3.944, 10.312, 16.587], [6.396, 6.218, 6.485], [1.648, 8.37, 12.704], [6.425, 4.864, 7.422], [9.197, 1.808, 7.511], [4.117, 10.525, 13.907], [5.918, 7.503, 7.341], [6.14, 3.351, 6.845], [2.119, 2.193, 6.796], [5.834, 2.175, 7.915], [2.905, 2.742, 9.525], [3.899, 4.96, 5.768], [3.132, 8.476, 13.39], [10.445, 3.09, 5.537], [4.702, 3.563, 6.096], [9.329, 0.29, 12.428], [2.926, 1.27, 11.884], [0.781, 5.018, 10.87], [9.154, 3.994, 12.024], [5.789, 5.591, 11.125], [3.724, 2.17, 10.816], [4.512, 3.338, 11.557], [9.014, 0.732, 9.872], [7.493, 2.953, 5.963], [4.386, 5.265, 13.294], [7.816, 6.861, 10.402], [9.577, 8.764, 10.442], [1.208, 1.441, 14.208], [9.209, 6.753, 8.329], [0.376, 6.528, 6.511], [5.028, 0.92, 8.579], [7.216, 9.972, 11.111], [9.854, 1.72, 8.994], [5.696, 10.062, 8.079], [9.309, 6.097, 6.881], [1.32, 4.409, 7.492], [3.655, 5.047, 14.714], [7.457, 10.24, 22.046], [4.115, 1.389, 16.227], [2.203, 2.505, 23.812], [5.708, 3.876, 22.337], [4.392, 7.315, 17.668], [0.472, 10.573, 17.279], [3.959, 6.46, 23.44], [3.781, 4.955, 17.73], [2.207, 3.875, 22.339], [6.364, 7.743, 16.853], [9.206, 9.126, 22.339], [5.418, 9.376, 20.196], [5.71, 5.314, 23.863], [7.371, 9.443, 19.375], [0.377, 6.529, 19.801], [7.456, 7.714, 21.855], [0.459, 6.461, 23.44], [0.454, 7.713, 21.855], [9.207, 7.756, 23.813], [2.494, 6.35, 19.857], [0.507, 2.798, 19.599], [5.709, 10.564, 23.862], [10.56, 1.352, 15.938], [6.898, 0.822, 18.76], [8.917, 6.226, 19.888], [9.285, 3.621, 20.326], [2.204, 7.754, 23.815], [9.582, 1.294, 19.383], [2.206, 9.125, 22.341], [7.459, 6.461, 23.439], [3.952, 7.713, 21.856], [6.847, 5.754, 17.169], [0.457, 1.212, 23.437], [0.457, 10.239, 22.049], [0.436, 10.002, 19.208], [1.72, 1.105, 19.697], [8.656, 2.099, 16.331], [5.379, 9.572, 16.31], [0.453, 2.463, 21.853], [0.476, 8.058, 18.689], [4.154, 2.345, 19.072], [7.756, 2.362, 19.734], [7.141, 5.601, 19.343], [9.207, 10.564, 23.863], [3.95, 2.463, 21.854], [3.666, 0.668, 19.843], [0.459, 4.99, 22.05], [2.208, 10.563, 23.863], [2.392, 9.211, 20.242], [5.704, 2.506, 23.808], [0.535, 2.896, 17.334], [3.991, 4.321, 19.604], [2.21, 5.313, 23.864], [3.958, 1.212, 23.438], [9.204, 2.506, 23.809], [3.957, 4.989, 22.049], [5.705, 7.756, 23.811], [9.207, 3.877, 22.337], [6.007, 3.804, 20.226], [7.458, 1.212, 23.436], [3.956, 10.239, 22.049], [7.712, 9.315, 17.277], [7.671, 3.754, 18.365], [5.706, 9.127, 22.338], [3.881, 7.695, 19.712], [7.453, 2.465, 21.852], [5.173, 6.1, 19.91], [7.74, 4.085, 16.352], [9.208, 5.314, 23.863], [9.181, 9.332, 20.19], [7.458, 4.992, 22.047], [10.448, 5.157, 13.919], [2.181, 3.753, 20.298], [9.039, 10.108, 13.607], [8.319, 6.323, 12.941], [3.834, 3.512, 15.205], [7.143, 0.597, 16.142], [4.127, 6.078, 17.095], [0.957, 6.048, 14.055], [9.27, 0.097, 14.845], [3.602, 10.122, 18.134], [6.314, 7.838, 12.444], [6.002, 2.794, 16.04], [0.796, 7.378, 13.681], [0.474, 4.822, 18.572], [10.55, 4.223, 17.41], [5.59, 10.276, 12.422], [4.363, 6.096, 15.729], [3.355, 9.492, 14.315], [8.613, 8.824, 13.369], [4.657, 2.601, 15.846], [2.891, 9.506, 15.602], [9.639, 4.714, 16.563]]}, "run_times": ["melt and quench of 2 cells with the learned potential PET-MAD, 64 runs (165 atoms): 2,127 to 4,550 s each on 4 vCPUs (AMD EPYC, Intel Xeon).", "r²SCAN relaxation, 126 runs (165 atoms): 375 to 9,217 s each on 16 vCPUs (AMD EPYC, Intel Xeon).", "HSE06 single point, 3 runs (165 atoms): 893 to 955 s each on 16 vCPUs (Intel Xeon).", "r²SCAN relaxation, with no result as it passed its time limit: 21,604 s on 16 vCPUs (Intel Xeon)."]}